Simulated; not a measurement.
{"material": "amorphous SiO₂/largely crystalline HfO₂ with an oxide layer of 50% Cs and 50% Nb", "family": "dipole layers between amorphous silica and largely crystalline hafnia", "design": {"dopant": "Cs", "codopant": "Nb", "share": 50}, "added_cations_1e14_per_cm2": {"Cs": 3.63, "Nb": 3.63}, "method": "Learned potentials made this structure. NEP89 quenched the two films, and PET-MAD relaxed them, and then, with every mass set to 25 u, melted the middle of the stack at 5000 K, held it at 3200 K for 4.5 ps, cooled it to 1400 K in 9 ps and then to 100 K, and relaxed it. r²SCAN at 500 eV (PAW, Γ point, dipole correction) then relaxed it for up to 12 steps, towards 0.12 eV/Å. Atoms tagged 0 stayed where the potentials put them, and those tagged 2 moved as one body. The undoped stacks' and crystalline oxides' values were calculated beforehand in the DFT code, with the same PAW files. A threshold shift is the vacuum step of a blank, which is the same stack with a layer of HfO₂, less this stack's.", "check_against_measurements": "This method missed its check: for six elements, differences between mean shifts were 0.32 V off, where 0.25 was allowed and predicting no change gives 0.44. That supports a large change's direction, and not its size. The other quantities are unchecked. No measured shift was compared for Cs. No measured shift was compared for Nb.", "limits": "There is no silicon channel, gate metal or fixed charge, and the layer was put at the interface by hand. The potentials have no explicit long-range electrostatics. PET-MAD's energies favour large dipoles more than r²SCAN's do, so it probably exaggerates differences between layers. The slab's free faces can set its gap. The melt's height is fixed by an assumed volume for each oxide, which the added thickness mostly repeats.", "note": "This is one small glass. Its step scatters from glass to glass by 0.6 to 1.2 V, depending on the layer, so only the mean of many is a prediction. A state's shares are as the DFT code divides it among the atoms, and another division would give other shares.", "zero_of_the_shifts": "The blank only adds HfO₂ to HfO₂, which should shift nothing, yet its vacuum step lies 0.26 ± 0.05 V from that of the stack with no layer, for an unknown cause. So the zero of these shifts is unsure by about that much, and those from the blank were mostly more negative than the measured ones.", "threshold_shift_of_all_cells_V": {"mean": -1.12, "standard_error": 0.103, "cells": 126, "mean_from_the_stack_with_no_layer": -0.86}, "r2SCAN": {"vacuum_step_hafnia_less_silica_eV": -2.116, "slab_gap_eV": 1.939, "highest_filled_state_shares": {"O": 0.92, "Si": 0.07, "Hf": 0.0, "Nb": 0.0, "Cs": 0.01}, "lowest_empty_state_shares": {"O": 0.3, "Si": 0.0, "Hf": 0.06, "Nb": 0.64, "Cs": 0.0}, "threshold_shift_V": 0.508, "largest_force_left_eV_per_angstrom": 0.085, "dopants": {"Cs": {"effective_coordination_number": 6.22, "oxygen_bond_angstrom": 3.139, "share_of_its_oxygens_on_Si": 0.57, "share_of_its_oxygens_on_Hf": 0.35}, "Nb": {"effective_coordination_number": 4.44, "oxygen_bond_angstrom": 1.907, "share_of_its_oxygens_on_Si": 0.16, "share_of_its_oxygens_on_Hf": 0.68}}, "Si_O_Si_bridges": 46, "oxygens_on_one_Si": 5, "O_O_bonds": 0}, "structure_from_the_learned_potentials": {"cell_angstrom": [10.5, 10.5, 30.0], "elements": "O O O Si O Si O Si O O O Si Si O Si O Si O O Si O O O Si Si O O O Si Si O Si O Si O Si O Si O Si O O Si O Si O O O O Si O O O O O O O O O O Si O Si O Si O O O O O Si O Hf Hf O Hf O O O O O O Hf O Hf Hf O Hf O Hf O O O O O Hf Hf Hf O O Hf O Hf O O O O Hf Hf O O O Hf O O O Hf O O Hf O O O Hf O O O O O O Hf O Hf O O O Hf O O Hf O O Hf O O O Nb O O Cs Nb O O Cs Cs O Nb O O O O Nb Cs O", "tags": "11101001101000111110100100000011100101010110010010110101001111001000111022211212212212111122111211121212112121212212112221222121211121221212122111111111111111111111", "positions_angstrom": [[2.474, 5.847, 9.844], [4.803, 2.167, 12.145], [4.532, 0.555, 9.783], [3.048, 6.274, 8.415], [5.788, 6.28, 10.173], [3.704, 4.766, 5.95], [3.866, 1.414, 7.46], [4.885, 0.825, 11.38], [10.487, 7.69, 11.61], [5.513, 8.206, 5.335], [6.762, 4.897, 12.144], [8.765, 9.824, 6.268], [5.03, 0.634, 8.277], [2.208, 0.648, 5.511], [2.457, 9.413, 11.504], [6.401, 0.129, 11.478], [5.673, 7.385, 8.978], [8.326, 8.728, 11.516], [8.554, 1.518, 9.755], [8.962, 6.721, 6.459], [4.257, 8.278, 14.457], [8.94, 5.704, 7.739], [10.147, 10.12, 5.424], [2.75, 4.601, 10.824], [7.987, 1.631, 8.254], [7.657, 6.452, 5.488], [0.04, 3.918, 8.896], [5.44, 9.821, 7.386], [5.764, 9.775, 5.779], [8.961, 4.293, 8.535], [3.67, 10.354, 12.033], [6.786, 9.084, 11.206], [0.987, 1.324, 8.999], [3.611, 1.467, 5.86], [2.461, 5.691, 5.347], [4.424, 7.789, 12.92], [8.666, 0.412, 7.458], [9.09, 1.678, 11.26], [1.766, 6.825, 7.594], [1.009, 10.197, 9.076], [6.324, 6.992, 7.533], [8.179, 4.419, 9.951], [5.4, 5.472, 11.535], [6.371, 1.542, 8.327], [6.106, 6.777, 5.927], [9.34, 0.324, 12.061], [8.414, 3.063, 7.605], [5.112, 5.533, 5.524], [2.259, 9.536, 9.889], [1.471, 6.856, 5.985], [6.374, 8.671, 9.674], [10.179, 9.649, 9.82], [4.819, 0.511, 5.183], [4.311, 4.413, 11.042], [8.879, 8.308, 6.864], [4.668, 6.187, 12.814], [3.632, 4.993, 7.57], [3.628, 3.132, 5.538], [3.027, 7.97, 12.058], [0.01, 2.485, 11.127], [9.95, 9.332, 11.418], [5.824, 8.324, 12.29], [1.202, 9.896, 5.93], [1.726, 8.403, 5.45], [8.112, 4.268, 11.575], [1.096, 9.805, 7.534], [4.09, 7.516, 8.614], [7.354, 10.024, 5.451], [8.147, 2.721, 12.056], [2.257, 3.232, 10.155], [0.796, 2.734, 9.727], [10.402, 6.494, 5.717], [4.174, 9.406, 24.383], [9.431, 9.401, 24.395], [5.321, 0.653, 24.817], [1.989, 9.444, 20.485], [1.957, 2.447, 18.94], [0.395, 2.401, 22.998], [0.071, 0.892, 17.076], [5.647, 5.905, 22.998], [5.317, 4.156, 24.812], [6.135, 6.184, 18.687], [4.17, 5.902, 24.382], [8.177, 2.401, 22.812], [5.258, 0.1, 19.076], [1.512, 0.653, 23.28], [9.675, 1.962, 19.701], [5.836, 2.045, 16.487], [7.739, 2.378, 16.037], [9.938, 6.216, 20.992], [0.398, 9.402, 23.0], [8.172, 5.904, 22.811], [1.834, 0.78, 21.175], [4.892, 8.878, 17.556], [3.968, 4.264, 20.073], [1.507, 7.652, 23.276], [5.811, 4.29, 19.19], [3.051, 2.461, 20.676], [8.535, 7.489, 20.653], [2.881, 0.658, 24.755], [8.74, 1.892, 17.708], [0.074, 7.647, 24.81], [2.774, 5.893, 20.511], [5.317, 7.653, 24.813], [6.656, 4.029, 21.139], [7.346, 0.709, 21.049], [8.135, 0.653, 24.773], [4.172, 9.71, 15.867], [4.172, 2.402, 24.384], [3.896, 9.341, 19.969], [2.92, 5.899, 22.793], [6.65, 0.966, 17.897], [1.508, 4.151, 23.277], [2.926, 9.414, 22.795], [4.752, 1.644, 20.189], [5.652, 9.406, 23.003], [8.084, 2.639, 20.752], [6.455, 8.978, 19.706], [2.877, 4.154, 24.751], [9.429, 2.398, 24.394], [0.392, 5.9, 22.994], [5.328, 0.602, 15.177], [8.132, 7.653, 24.768], [6.762, 4.153, 23.294], [0.074, 4.15, 24.812], [1.704, 4.098, 21.169], [2.924, 2.4, 22.794], [10.272, 8.233, 17.026], [2.878, 7.655, 24.745], [10.393, 9.277, 20.022], [8.302, 9.48, 20.39], [9.957, 3.546, 17.61], [9.426, 5.899, 24.394], [4.056, 0.942, 17.525], [8.131, 4.152, 24.768], [8.181, 9.41, 22.812], [0.315, 3.648, 19.341], [0.078, 0.65, 24.815], [1.46, 7.485, 21.195], [6.766, 0.654, 23.297], [2.352, 10.452, 15.794], [5.651, 2.403, 23.004], [6.762, 7.654, 23.295], [0.68, 5.712, 19.474], [9.346, 5.055, 12.272], [2.31, 2.745, 16.128], [10.462, 9.64, 18.051], [0.402, 6.441, 14.244], [4.518, 6.948, 20.881], [2.859, 5.668, 15.958], [0.373, 6.135, 12.524], [1.824, 9.972, 18.52], [5.198, 3.701, 17.375], [8.092, 10.059, 14.528], [8.665, 5.718, 16.228], [7.488, 3.166, 18.86], [2.129, 1.334, 17.132], [1.87, 4.958, 12.151], [9.418, 4.314, 20.795], [1.006, 9.796, 12.126], [8.667, 10.245, 18.482], [4.948, 7.582, 19.191], [2.132, 2.018, 13.322], [3.276, 6.773, 18.724]]}, "structure_after_r2SCAN": {"cell_angstrom": [10.5, 10.5, 30.0], "elements": "O O O Si O Si O Si O O O Si Si O Si O Si O O Si O O O Si Si O O O Si Si O Si O Si O Si O Si O Si O O Si O Si O O O O Si O O O O O O O O O O Si O Si O Si O O O O O Si O Hf Hf O Hf O O O O O O Hf O Hf Hf O Hf O Hf O O O O O Hf Hf Hf O O Hf O Hf O O O O Hf Hf O O O Hf O O O Hf O O Hf O O O Hf O O O O O O Hf O Hf O O O Hf O O Hf O O Hf O O O Nb O O Cs Nb O O Cs Cs O Nb O O O O Nb Cs O", "tags": "11101001101000111110100100000011100101010110010010110101001111001000111022211212212212111122111211121212112121212212112221222121211121221212122111111111111111111111", "positions_angstrom": [[2.479, 5.823, 9.84], [4.748, 2.128, 12.164], [4.534, 0.538, 9.785], [3.048, 6.274, 8.415], [5.814, 6.265, 10.151], [3.704, 4.766, 5.95], [3.866, 1.414, 7.46], [4.856, 0.798, 11.391], [10.446, 7.639, 11.554], [5.513, 8.206, 5.335], [6.772, 4.869, 12.133], [8.765, 9.824, 6.268], [5.03, 0.634, 8.277], [2.208, 0.648, 5.511], [2.446, 9.368, 11.466], [6.374, 0.104, 11.508], [5.673, 7.381, 8.969], [8.302, 8.721, 11.525], [8.534, 1.508, 9.762], [8.962, 6.721, 6.459], [4.133, 8.171, 14.391], [8.94, 5.704, 7.739], [10.147, 10.12, 5.424], [2.781, 4.557, 10.789], [7.987, 1.631, 8.254], [7.657, 6.452, 5.488], [0.04, 3.918, 8.896], [5.44, 9.821, 7.386], [5.764, 9.775, 5.779], [8.961, 4.293, 8.535], [3.656, 10.289, 12.02], [6.761, 9.066, 11.205], [0.949, 1.317, 8.977], [3.611, 1.467, 5.86], [2.461, 5.691, 5.347], [4.387, 7.725, 12.855], [8.666, 0.412, 7.458], [9.095, 1.653, 11.256], [1.766, 6.825, 7.594], [0.986, 10.194, 9.065], [6.324, 6.992, 7.533], [8.196, 4.412, 9.962], [5.416, 5.424, 11.483], [6.371, 1.542, 8.327], [6.106, 6.777, 5.927], [9.355, 0.299, 12.053], [8.414, 3.063, 7.605], [5.112, 5.533, 5.524], [2.247, 9.543, 9.863], [1.471, 6.856, 5.985], [6.359, 8.669, 9.672], [10.161, 9.631, 9.803], [4.819, 0.511, 5.183], [4.349, 4.362, 10.957], [8.879, 8.308, 6.864], [4.664, 6.127, 12.759], [3.632, 4.993, 7.57], [3.628, 3.132, 5.538], [3.016, 7.901, 11.956], [0.01, 2.467, 11.113], [9.937, 9.296, 11.396], [5.801, 8.287, 12.285], [1.202, 9.896, 5.93], [1.726, 8.403, 5.45], [8.136, 4.242, 11.579], [1.096, 9.805, 7.534], [4.09, 7.516, 8.614], [7.354, 10.024, 5.451], [8.162, 2.697, 12.068], [2.265, 3.199, 10.118], [0.79, 2.725, 9.71], [10.402, 6.494, 5.717], [4.029, 9.248, 24.33], [9.285, 9.243, 24.342], [5.175, 0.495, 24.764], [1.714, 9.293, 20.374], [1.721, 2.284, 18.875], [0.249, 2.243, 22.945], [-0.223, 0.724, 16.98], [5.501, 5.747, 22.945], [5.171, 3.998, 24.759], [5.901, 6.0, 18.63], [4.025, 5.745, 24.329], [8.031, 2.244, 22.759], [4.979, -0.061, 18.954], [1.366, 0.495, 23.227], [9.473, 1.814, 19.64], [5.595, 1.906, 16.379], [7.495, 2.254, 15.966], [9.706, 6.061, 20.958], [0.252, 9.245, 22.946], [8.026, 5.747, 22.758], [1.64, 0.61, 21.116], [4.645, 8.698, 17.455], [3.765, 4.107, 20.049], [1.361, 7.494, 23.223], [5.584, 4.105, 19.15], [2.824, 2.305, 20.601], [8.261, 7.323, 20.677], [2.735, 0.5, 24.702], [8.472, 1.74, 17.642], [-0.072, 7.49, 24.757], [2.57, 5.741, 20.438], [5.171, 7.496, 24.76], [6.472, 3.876, 21.094], [7.156, 0.548, 21.038], [7.989, 0.496, 24.72], [3.92, 9.595, 15.793], [4.026, 2.245, 24.332], [3.61, 9.179, 19.834], [2.774, 5.742, 22.74], [6.382, 0.779, 17.76], [1.362, 3.993, 23.224], [2.78, 9.256, 22.742], [4.522, 1.508, 20.061], [5.506, 9.248, 22.95], [7.895, 2.476, 20.704], [6.194, 8.845, 19.63], [2.732, 3.996, 24.698], [9.283, 2.241, 24.341], [0.246, 5.742, 22.941], [5.071, 0.468, 15.081], [7.986, 7.496, 24.715], [6.617, 3.996, 23.241], [-0.072, 3.992, 24.759], [1.505, 3.937, 21.116], [2.779, 2.243, 22.741], [9.878, 8.078, 16.943], [2.732, 7.497, 24.692], [10.123, 9.064, 19.943], [8.036, 9.304, 20.346], [9.673, 3.41, 17.564], [9.28, 5.741, 24.34], [3.776, 0.761, 17.418], [7.985, 3.994, 24.715], [8.035, 9.253, 22.759], [0.086, 3.505, 19.261], [-0.068, 0.492, 24.762], [1.276, 7.341, 21.142], [6.621, 0.496, 23.244], [2.084, 10.318, 15.689], [5.505, 2.246, 22.951], [6.616, 7.496, 23.242], [0.456, 5.564, 19.444], [9.362, 5.021, 12.31], [1.975, 2.622, 16.091], [10.148, 9.469, 17.966], [0.482, 6.436, 14.165], [4.284, 6.826, 20.802], [2.905, 5.474, 15.766], [0.414, 6.105, 12.458], [1.515, 9.823, 18.423], [4.956, 3.527, 17.339], [7.879, 9.995, 14.418], [8.554, 5.456, 15.768], [7.231, 2.938, 18.83], [1.823, 1.168, 17.038], [1.915, 4.905, 12.131], [9.205, 4.162, 20.743], [0.999, 9.714, 12.109], [8.397, 10.126, 18.465], [4.714, 7.41, 19.089], [2.08, 1.956, 13.266], [3.055, 6.564, 18.635]]}, "run_times": ["melt and quench of 2 cells with the learned potential PET-MAD, 64 runs (164 atoms): 2,175 to 7,073 s each on 4 vCPUs (AMD EPYC, Intel Xeon).", "r²SCAN relaxation, 127 runs (164 atoms): 113 to 1,420 s each on 16 vCPUs (AMD EPYC, Intel Xeon).", "HSE06 single point, 4 runs (164 atoms): 481 to 994 s each on 16 vCPUs (AMD EPYC, Intel Xeon)."]}